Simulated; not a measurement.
{"formula": "Tl2MgCoF6", "space_group": "Fm-3m", "property": "magnetic ground state among collinear orders", "method": {"name": "r²SCAN+U (U = 2.3 eV on Co)", "program": "dft", "known_error": "On oxides and halides with a U in our tests, it told rightly whether a magnet has a net moment or is an antiferromagnet in 158 of 184, missed measured ordered moments by 0.3 μB on average, and gave an order to 10 of 11 that really have none. Its competing phases and elements may have used any of our builds. Put on one zero, their energies agreed within 0.13 meV per atom in nine of ten, but about one magnetic run in fifty ended in another state."}, "notes": ["The moments are spins alone, and a site's is that within a sphere whose radius is about 0.4 of its atom's shortest bond.", "The values with spin–orbit coupling rest on a further run, with no atom moved and the spins started along c. All the others leave it out.", "In our tests on five chlorides and bromides, the gap in r²SCAN with a U was up to 1.5 eV too narrow. We have tested no fluoride, whose gap may be several eV too narrow.", "With a U, an order of the d orbitals can distort a crystal far more than it really does."], "caution": "Some of these results are doubtful; see the notes after them.", "structure": {"cell": {"a": 8.216}, "sites": [["Tl", "8c", 0.25, 0.25, 0.25], ["Mg", "4a", 0, 0, 0], ["Co", "4b", 0.5, 0.5, 0.5], ["F", "24e", 0.2467, 0, 0]], "relaxed_in": "r²SCAN+U (U = 2.3 eV on Co)", "starting_structure": "a calculated one from the Alexandria database"}, "values": {"magnetic_order": "antiferromagnetic", "kind_of_order_is_decided_in_this_method": true, "net_moment_μB_per_formula_unit": 0.0, "site_moments_μB": {"Co": [2.68, -2.68]}, "with_spin_orbit": {"sizes_of_spin_moments_μB": {"Co": 2.67}}, "without_it_on_the_same_k_points": {"sizes_of_spin_moments_μB": {"Co": 2.67}}, "list_of_orders": [{"order": "the ground state's order (spins opposed in 2/3 of the Co–Co pairs at 5.81 Å)", "energy_meV_per_magnetic_atom": -0.6}, {"order": "spins opposed in half of the Co–Co pairs at 5.81 Å", "energy_meV_per_magnetic_atom": -0.4}, {"order": "parallel spins", "energy_meV_per_magnetic_atom": 0}, {"order": "no moments", "energy_meV_per_magnetic_atom": 2998}]}, "ground_state": {"method": "r²SCAN+U", "program": "dft", "energy_above_hull_meV_per_atom": 1}, "notes_on_the_results": {"notes": ["By their coarse meshes of k-points, the list's energies can be several meV off.", "The lowest orders that were compared lie within 1 meV per magnetic atom of each other, so in this method the crystal would order only below about 10 K, if at all, unless other pairs of spins couple more strongly.", "The crystal's relaxation began in space group I4/mmm with 10 atoms in the primitive cell, and ended within 0.03 Å of the higher symmetry of space group Fm-3m.", "Spins are opposed in 2/3 of the Co–Co pairs at 5.81 Å and in none at 8.22 Å. The spins form alternating (001) layers, 4.1 Å apart.", "This is the lowest state found from four collinear starts. The list's distances and energies, per Co, are from rougher runs with fewer k-points, on the structure relaxed from parallel spins. With the two compared states relaxed and with the full k-points, this state lies 0.6 meV per Co below parallel spins. In the list, the state at +2998 is a metal.", "The electrons with a U may settle in several states, and this is the lowest that a search found in this cell. The orbitals with a U have less symmetry than the starting structure, and the atoms were free to follow. A run that starts from free atoms' orbitals, with high parallel spins, ends instead in another insulating state. That lies 10 meV per atom above the lowest state that a search of the orbitals finds, with both on a starting guess that a learned potential had relaxed and DFT hadn't."]}}